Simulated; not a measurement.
{"material": "amorphous La₀.₅Y₀.₅O₁.₀₉N₀.₂₇ on 4H-SiC", "family": "amorphous insulators on GaN and silicon carbide", "design": {"channel": "4H-SiC", "host": "La", "guest": "Y", "share": 0.5, "nitrogen": 0.2}, "what": "one periodic stack of amorphous La₀.₅Y₀.₅O₁.₀₉N₀.₂₇ and 4H-SiC(0001), with two interfaces", "formula": "La19Y19C120H24N12O51Si120", "method": "Quenched from the melt with the learned potential PET-MAD, and partly relaxed in r²SCAN with the channel's inner planes held. The barriers use this stack's line-up, HSE06 edges for the channel, and dielectric-dependent PBE0 edges for the vibrating glass. The channel is two mirrored halves, whose backs are capped with hydrogen and face each other across a gap.", "check_against_measurements": {"summary": "Barriers for holes were compared with 18 photoemission values from three groups, mostly of simple oxides on GaN. A change of insulator within one group's values was 0.63 eV off, against 1.03 eV for predicting no change, but among the metal oxides alone it was hardly better than predicting no change. Barriers for electrons failed the same check (1.6 eV off, no better than no change), and oxynitrides, the interface's own dipole and the other properties are unchecked.", "properties": {"barrier for holes": {"bar": "missed, with an error in a change of 0.63 eV, where 0.5 was allowed and predicting no change gives 1.03", "least_change_taken_as_resolved": "0.65 eV"}}, "failed": {"barrier for electrons": "an error in a change of 1.63 eV, against a bar of 0.50 and 1.60 for predicting no change"}}, "known_limit": "Against 12 measured cases on GaN and SiC, ten of this method's conduction edges were within about 0.8 eV, as often high as low. MgO's was about 3 eV too low, and that of an oxide of Al and Ti 1.5 eV too high. So a change in the barrier for electrons between insulators was no better than predicting none.", "caveats": ["By our own rule, a cell is partly crystallised if its cations' strongest Bragg peak is over half a perfect crystal's. Glassy ones have 0.15 to 0.4 of it, and some lie between.", "The hybrid's gaps of these glasses can miss those of real films by about 2 eV either way. Silica's is 9.9 eV against a measured 8.9 (Afanas'ev and Stesmans, 2000), and MgO's barriers on GaN are 2.3 eV for holes and 0.1 for electrons, against a measured 1.2 and 2.8 (Supardan and colleagues, 2019)."], "quench_ps": 13.8, "partly_crystallised": false, "strongest_bragg_peak_of_the_cations": 0.363, "barriers_ev": {"electrons": -0.772, "holes": 1.195}, "r2scan_gap_at_one_k_point_ev": 0.623, "largest_force_left_ev_angstrom": 0.364, "structure_from_learned_potential": {"lattice_angstrom": [[9.228, 5.328, 0.0], [-9.228, 5.328, 0.0], [0.0, 0.0, 46.843]], "sites_fractional": [["Si", 0.9967, 0.5002, 0.5856], ["Si", 0.1717, 0.8355, 0.5849], ["Si", 0.0001, 0.9975, 0.5861], ["Si", 0.1679, 0.3367, 0.5876], ["Si", 0.3366, 0.6688, 0.5865], ["Si", 0.334, 0.1719, 0.5854], ["Si", 0.5013, 0.5041, 0.5854], ["Si", 0.6676, 0.834, 0.5849], ["Si", 0.4988, 0.9992, 0.5842], ["Si", 0.6605, 0.3289, 0.5842], ["Si", 0.828, 0.6601, 0.5883], ["Si", 0.8324, 0.1666, 0.586], ["C", 0.1673, 0.6662, 0.5724], ["C", 0.3345, 0.0042, 0.5715], ["C", 0.165, 0.1675, 0.5728], ["C", 0.3333, 0.501, 0.5724], ["C", 0.5007, 0.8336, 0.5715], ["C", 0.4985, 0.3362, 0.5714], ["C", 0.6684, 0.6681, 0.5721], ["C", 0.835, 0.0012, 0.5723], ["C", 0.6666, 0.1651, 0.5714], ["C", 0.8298, 0.4978, 0.5722], ["C", 0.9987, 0.8294, 0.5733], ["C", 0.9996, 0.3337, 0.573], ["Si", 0.1667, 0.6663, 0.5317], ["Si", 0.3333, 0.0009, 0.5312], ["Si", 0.1662, 0.1669, 0.532], ["Si", 0.3331, 0.5, 0.5319], ["Si", 0.4999, 0.8329, 0.5313], ["Si", 0.4994, 0.334, 0.5312], ["Si", 0.6673, 0.6668, 0.5317], ["Si", 0.8338, 0.0004, 0.5316], ["Si", 0.667, 0.1664, 0.5312], ["Si", 0.8328, 0.5001, 0.5317], ["Si", 0.9992, 0.8322, 0.5322], ["Si", 1.0, 0.3333, 0.532], ["C", 0.1667, 0.5, 0.518], ["C", 0.3333, 0.8333, 0.518], ["C", 0.1667, 1.0, 0.518], ["C", 0.3333, 0.3333, 0.518], ["C", 0.5, 0.6667, 0.518], ["C", 0.5, 0.1667, 0.518], ["C", 0.6667, 0.5, 0.518], ["C", 0.8333, 0.8333, 0.518], ["C", 0.6667, 1.0, 0.518], ["C", 0.8333, 0.3333, 0.518], ["C", 0.0, 0.6667, 0.518], ["C", 0.0, 0.1667, 0.518], ["Si", 0.1667, 0.5, 0.4775], ["Si", 0.3333, 0.8333, 0.4775], ["Si", 0.1667, 1.0, 0.4775], ["Si", 0.3333, 0.3333, 0.4775], ["Si", 0.5, 0.6667, 0.4775], ["Si", 0.5, 0.1667, 0.4775], ["Si", 0.6667, 0.5, 0.4775], ["Si", 0.8333, 0.8333, 0.4775], ["Si", 0.6667, 1.0, 0.4775], ["Si", 0.8333, 0.3333, 0.4775], ["Si", 0.0, 0.6667, 0.4775], ["Si", 0.0, 0.1667, 0.4775], ["C", 0.1667, 0.6667, 0.4641], ["C", 0.3333, 0.0, 0.4641], ["C", 0.1667, 0.1667, 0.4641], ["C", 0.3333, 0.5, 0.4641], ["C", 0.5, 0.8333, 0.4641], ["C", 0.5, 0.3333, 0.4641], ["C", 0.6667, 0.6667, 0.4641], ["C", 0.8333, 0.0, 0.4641], ["C", 0.6667, 0.1667, 0.4641], ["C", 0.8333, 0.5, 0.4641], ["C", 0.0, 0.8333, 0.4641], ["C", 0.0, 0.3333, 0.4641], ["Si", 0.1667, 0.6667, 0.4238], ["Si", 0.3333, 0.0, 0.4238], ["Si", 0.1667, 0.1667, 0.4238], ["Si", 0.3333, 0.5, 0.4238], ["Si", 0.5, 0.8333, 0.4238], ["Si", 0.5, 0.3333, 0.4238], ["Si", 0.6667, 0.6667, 0.4238], ["Si", 0.8333, 0.0, 0.4238], ["Si", 0.6667, 0.1667, 0.4238], ["Si", 0.8333, 0.5, 0.4238], ["Si", 0.0, 0.8333, 0.4238], ["Si", 0.0, 0.3333, 0.4238], ["C", 1.0, 0.5, 0.4105], ["C", 0.1667, 0.8333, 0.4105], ["C", 0.0, 0.0, 0.4105], ["C", 0.1667, 0.3333, 0.4105], ["C", 0.3333, 0.6667, 0.4105], ["C", 0.3333, 0.1667, 0.4105], ["C", 0.5, 0.5, 0.4105], ["C", 0.6667, 0.8333, 0.4105], ["C", 0.5, 1.0, 0.4105], ["C", 0.6667, 0.3333, 0.4105], ["C", 0.8333, 0.6667, 0.4105], ["C", 0.8333, 0.1667, 0.4105], ["Si", 1.0, 0.5, 0.37], ["Si", 0.1667, 0.8333, 0.37], ["Si", 0.0, 0.0, 0.37], ["Si", 0.1667, 0.3333, 0.37], ["Si", 0.3333, 0.6667, 0.37], ["Si", 0.3333, 0.1667, 0.37], ["Si", 0.5, 0.5, 0.37], ["Si", 0.6667, 0.8333, 0.37], ["Si", 0.5, 1.0, 0.37], ["Si", 0.6667, 0.3333, 0.37], ["Si", 0.8333, 0.6667, 0.37], ["Si", 0.8333, 0.1667, 0.37], ["C", 0.1667, 0.6667, 0.3566], ["C", 0.3333, 0.0, 0.3566], ["C", 0.1667, 0.1667, 0.3566], ["C", 0.3333, 0.5, 0.3566], ["C", 0.5, 0.8333, 0.3566], ["C", 0.5, 0.3333, 0.3566], ["C", 0.6667, 0.6667, 0.3566], ["C", 0.8333, 0.0, 0.3566], ["C", 0.6667, 0.1667, 0.3566], ["C", 0.8333, 0.5, 0.3566], ["C", 0.0, 0.8333, 0.3566], ["C", 0.0, 0.3333, 0.3566], ["H", 0.1667, 0.6667, 0.3337], ["H", 0.3333, 0.0, 0.3337], ["H", 0.1667, 0.1667, 0.3337], ["H", 0.3333, 0.5, 0.3337], ["H", 0.5, 0.8333, 0.3337], ["H", 0.5, 0.3333, 0.3337], ["H", 0.6667, 0.6667, 0.3337], ["H", 0.8333, 0.0, 0.3337], ["H", 0.6667, 0.1667, 0.3337], ["H", 0.8333, 0.5, 0.3337], ["H", 0.0, 0.8333, 0.3337], ["H", 0.0, 0.3333, 0.3337], ["Si", 0.0024, 0.5013, 0.9985], ["Si", 0.1626, 0.8331, 0.9957], ["Si", 0.9979, 0.0126, 0.9969], ["Si", 0.1668, 0.3326, 0.0057], ["Si", 0.3356, 0.6665, 0.9988], ["Si", 0.3277, 0.164, 0.0007], ["Si", 0.4982, 0.4924, 0.0008], ["Si", 0.6669, 0.835, 0.0004], ["Si", 0.4982, 0.002, 0.9967], ["Si", 0.6718, 0.3376, 0.0007], ["Si", 0.8308, 0.6706, 0.9983], ["Si", 0.829, 0.1662, 0.0017], ["C", 0.1681, 0.6674, 0.0118], ["C", 0.3303, 0.9973, 0.0122], ["C", 0.1653, 0.1665, 0.015], ["C", 0.3345, 0.5013, 0.0139], ["C", 0.4989, 0.8349, 0.0125], ["C", 0.4997, 0.3293, 0.0142], ["C", 0.6635, 0.6652, 0.0133], ["C", 0.8311, 0.0008, 0.0141], ["C", 0.6633, 0.1668, 0.0137], ["C", 0.838, 0.5058, 0.013], ["C", 0.9983, 0.8392, 0.011], ["C", 0.9991, 0.3342, 0.0139], ["Si", 0.1669, 0.6676, 0.0526], ["Si", 0.3328, 0.9988, 0.0527], ["Si", 0.1661, 0.1656, 0.0546], ["Si", 0.3338, 0.5007, 0.0544], ["Si", 0.4995, 0.8342, 0.0531], ["Si", 0.5002, 0.3322, 0.0539], ["Si", 0.6667, 0.6666, 0.0535], ["Si", 0.8331, 0.9995, 0.0538], ["Si", 0.6649, 0.1658, 0.0536], ["Si", 0.8348, 0.5018, 0.0533], ["Si", 0.9999, 0.8348, 0.0521], ["Si", 0.9999, 0.3338, 0.0544], ["C", 0.1667, 0.5, 0.0671], ["C", 0.3333, 0.8333, 0.0671], ["C", 0.1667, 1.0, 0.0671], ["C", 0.3333, 0.3333, 0.0671], ["C", 0.5, 0.6667, 0.0671], ["C", 0.5, 0.1667, 0.0671], ["C", 0.6667, 0.5, 0.0671], ["C", 0.8333, 0.8333, 0.0671], ["C", 0.6667, 1.0, 0.0671], ["C", 0.8333, 0.3333, 0.0671], ["C", 0.0, 0.6667, 0.0671], ["C", 0.0, 0.1667, 0.0671], ["Si", 0.1667, 0.5, 0.1075], ["Si", 0.3333, 0.8333, 0.1075], ["Si", 0.1667, 1.0, 0.1075], ["Si", 0.3333, 0.3333, 0.1075], ["Si", 0.5, 0.6667, 0.1075], ["Si", 0.5, 0.1667, 0.1075], ["Si", 0.6667, 0.5, 0.1075], ["Si", 0.8333, 0.8333, 0.1075], ["Si", 0.6667, 1.0, 0.1075], ["Si", 0.8333, 0.3333, 0.1075], ["Si", 0.0, 0.6667, 0.1075], ["Si", 0.0, 0.1667, 0.1075], ["C", 0.1667, 0.6667, 0.121], ["C", 0.3333, 0.0, 0.121], ["C", 0.1667, 0.1667, 0.121], ["C", 0.3333, 0.5, 0.121], ["C", 0.5, 0.8333, 0.121], ["C", 0.5, 0.3333, 0.121], ["C", 0.6667, 0.6667, 0.121], ["C", 0.8333, 0.0, 0.121], ["C", 0.6667, 0.1667, 0.121], ["C", 0.8333, 0.5, 0.121], ["C", 0.0, 0.8333, 0.121], ["C", 0.0, 0.3333, 0.121], ["Si", 0.1667, 0.6667, 0.1613], ["Si", 0.3333, 0.0, 0.1613], ["Si", 0.1667, 0.1667, 0.1613], ["Si", 0.3333, 0.5, 0.1613], ["Si", 0.5, 0.8333, 0.1613], ["Si", 0.5, 0.3333, 0.1613], ["Si", 0.6667, 0.6667, 0.1613], ["Si", 0.8333, 0.0, 0.1613], ["Si", 0.6667, 0.1667, 0.1613], ["Si", 0.8333, 0.5, 0.1613], ["Si", 0.0, 0.8333, 0.1613], ["Si", 0.0, 0.3333, 0.1613], ["C", 1.0, 0.5, 0.1746], ["C", 0.1667, 0.8333, 0.1746], ["C", 0.0, 0.0, 0.1746], ["C", 0.1667, 0.3333, 0.1746], ["C", 0.3333, 0.6667, 0.1746], ["C", 0.3333, 0.1667, 0.1746], ["C", 0.5, 0.5, 0.1746], ["C", 0.6667, 0.8333, 0.1746], ["C", 0.5, 1.0, 0.1746], ["C", 0.6667, 0.3333, 0.1746], ["C", 0.8333, 0.6667, 0.1746], ["C", 0.8333, 0.1667, 0.1746], ["Si", 1.0, 0.5, 0.215], ["Si", 0.1667, 0.8333, 0.215], ["Si", 0.0, 0.0, 0.215], ["Si", 0.1667, 0.3333, 0.215], ["Si", 0.3333, 0.6667, 0.215], ["Si", 0.3333, 0.1667, 0.215], ["Si", 0.5, 0.5, 0.215], ["Si", 0.6667, 0.8333, 0.215], ["Si", 0.5, 1.0, 0.215], ["Si", 0.6667, 0.3333, 0.215], ["Si", 0.8333, 0.6667, 0.215], ["Si", 0.8333, 0.1667, 0.215], ["C", 0.1667, 0.6667, 0.2285], ["C", 0.3333, 0.0, 0.2285], ["C", 0.1667, 0.1667, 0.2285], ["C", 0.3333, 0.5, 0.2285], ["C", 0.5, 0.8333, 0.2285], ["C", 0.5, 0.3333, 0.2285], ["C", 0.6667, 0.6667, 0.2285], ["C", 0.8333, 0.0, 0.2285], ["C", 0.6667, 0.1667, 0.2285], ["C", 0.8333, 0.5, 0.2285], ["C", 0.0, 0.8333, 0.2285], ["C", 0.0, 0.3333, 0.2285], ["H", 0.1667, 0.6667, 0.2513], ["H", 0.3333, 0.0, 0.2513], ["H", 0.1667, 0.1667, 0.2513], ["H", 0.3333, 0.5, 0.2513], ["H", 0.5, 0.8333, 0.2513], ["H", 0.5, 0.3333, 0.2513], ["H", 0.6667, 0.6667, 0.2513], ["H", 0.8333, 0.0, 0.2513], ["H", 0.6667, 0.1667, 0.2513], ["H", 0.8333, 0.5, 0.2513], ["H", 0.0, 0.8333, 0.2513], ["H", 0.0, 0.3333, 0.2513], ["Y", 0.1697, 0.5445, 0.6491], ["O", 0.1248, 0.6804, 0.6784], ["O", 0.6409, 0.3082, 0.6186], ["O", 0.1925, 0.8471, 0.6198], ["Y", 0.6897, 0.0141, 0.9369], ["N", 0.8838, 0.7254, 0.8251], ["O", 0.5071, 0.5148, 0.6206], ["Y", 0.3189, 0.803, 0.7763], ["O", 0.6838, 0.3511, 0.9662], ["O", 0.9872, 0.5003, 0.6209], ["O", 0.9475, 0.3317, 0.6732], ["O", 0.3348, 0.0962, 0.9056], ["Y", 0.6837, 0.5131, 0.8377], ["O", 0.7834, 0.7983, 0.7554], ["La", 0.7989, 0.1218, 0.7808], ["N", 0.568, 0.0857, 0.7945], ["La", 0.9934, 0.9007, 0.7893], ["O", 0.238, 0.1598, 0.6754], ["O", 0.291, 0.8776, 0.8321], ["O", 0.1998, 0.6689, 0.8937], ["La", 0.0969, 0.9683, 0.9294], ["O", 0.2685, 0.4016, 0.8472], ["O", 0.2855, 0.9705, 0.7109], ["Y", 0.6204, 0.6915, 0.7891], ["O", 0.7562, 0.0734, 0.857], ["O", 0.6373, 0.4816, 0.7924], ["Y", 0.3538, 0.2938, 0.8852], ["N", 0.1849, 0.5544, 0.7558], ["O", 0.6688, 0.8375, 0.6201], ["La", 0.0567, 0.7093, 0.8592], ["O", 0.6707, 0.8382, 0.9654], ["La", 0.0161, 0.1681, 0.6522], ["O", 0.4779, 0.5498, 0.7523], ["Y", 0.9833, 0.5392, 0.7761], ["O", 0.5565, 0.4929, 0.6826], ["N", 0.8859, 0.7586, 0.6978], ["La", 0.3536, 0.0321, 0.6529], ["O", 0.5127, 0.2522, 0.7329], ["La", 0.0462, 0.2893, 0.9402], ["O", 0.4584, 0.8573, 0.7405], ["Y", 0.8301, 0.924, 0.7159], ["O", 0.8884, 0.5016, 0.7343], ["Y", 0.6574, 0.6816, 0.6523], ["Y", 0.2663, 0.1541, 0.7207], ["La", 0.0185, 0.3512, 0.7183], ["O", 0.0031, 0.3373, 0.8001], ["O", 0.6022, 0.6623, 0.8478], ["Y", 0.2919, 0.0849, 0.8281], ["O", 0.3493, 0.656, 0.9636], ["O", 0.003, 0.485, 0.9637], ["La", 0.0283, 0.2316, 0.8528], ["O", 0.8473, 0.4641, 0.8585], ["O", 0.8261, 0.1594, 0.6219], ["Y", 0.0786, 0.7489, 0.7184], ["O", 0.8296, 0.1767, 0.9676], ["O", 0.6167, 0.3739, 0.9077], ["N", 0.0987, 0.7751, 0.7692], ["O", 0.7395, 0.9159, 0.8066], ["La", 0.4148, 0.6537, 0.7148], ["La", 0.0079, 0.8002, 0.6502], ["La", 0.7863, 0.3948, 0.653], ["O", 0.2484, 0.453, 0.6852], ["Y", 0.5365, 0.6423, 0.9386], ["O", 0.1172, 0.2084, 0.8992], ["O", 0.4022, 0.4972, 0.9045], ["O", 0.527, 0.816, 0.9104], ["O", 0.4943, 0.9946, 0.6193], ["La", 0.3762, 0.6244, 0.8698], ["O", 0.4845, 0.4723, 0.9668], ["La", 0.6892, 0.5458, 0.7251], ["La", 0.5426, 0.9288, 0.8308], ["N", 0.0738, 0.0485, 0.8386], ["O", 0.3396, 0.1849, 0.6207], ["La", 0.8334, 0.8666, 0.858], ["N", 0.1565, 0.8243, 0.9595], ["Y", 0.3147, 0.7975, 0.9335], ["O", 0.5864, 0.1298, 0.6741], ["O", 0.3434, 0.6748, 0.6213], ["La", 0.6889, 0.2469, 0.8759], ["La", 0.2588, 0.439, 0.7879], ["O", 0.4121, 0.6903, 0.8044], ["O", 0.9988, 0.9912, 0.6216], ["Y", 0.3638, 0.3664, 0.6522], ["Y", 0.4904, 0.205, 0.9415], ["O", 0.9375, 0.7712, 0.8931], ["N", 0.5036, 0.0079, 0.9597], ["O", 0.485, 0.2713, 0.8481], ["O", 0.8139, 0.6646, 0.9633], ["N", 0.0063, 0.0634, 0.9621], ["N", 0.8167, 0.6459, 0.6256], ["Y", 0.5179, 0.257, 0.7785], ["Y", 0.6454, 0.9876, 0.6482], ["O", 0.8232, 0.2354, 0.9129], ["O", 0.7776, 0.1349, 0.7326], ["O", 0.0495, 0.1356, 0.7279], ["O", 0.3092, 0.1631, 0.9664], ["Y", 0.5506, 0.0646, 0.7187], ["La", 0.8511, 0.5261, 0.9326], ["N", 0.6351, 0.8437, 0.686], ["O", 0.2877, 0.1653, 0.7842], ["N", 0.1712, 0.3437, 0.6247]]}, "structure_after_r2scan": {"lattice_angstrom": [[9.228, 5.328, 0.0], [-9.228, 5.328, 0.0], [0.0, 0.0, 46.843]], "sites_fractional": [["Si", 0.997, 0.4985, 0.5854], ["Si", 0.1698, 0.8333, 0.5846], ["Si", 0.9993, 0.9967, 0.5857], ["Si", 0.1684, 0.334, 0.587], ["Si", 0.3356, 0.6673, 0.5859], ["Si", 0.3341, 0.1673, 0.5852], ["Si", 0.5002, 0.5018, 0.5845], ["Si", 0.6666, 0.8325, 0.5843], ["Si", 0.4994, 0.9974, 0.584], ["Si", 0.6614, 0.3279, 0.5841], ["Si", 0.829, 0.66, 0.5879], ["Si", 0.8331, 0.1651, 0.5858], ["C", 0.1665, 0.6649, 0.5722], ["C", 0.3344, 0.001, 0.5714], ["C", 0.1658, 0.1653, 0.5726], ["C", 0.333, 0.4997, 0.5719], ["C", 0.5001, 0.8321, 0.5712], ["C", 0.4985, 0.3337, 0.5713], ["C", 0.6679, 0.6665, 0.5719], ["C", 0.8343, 0.9997, 0.572], ["C", 0.6669, 0.1642, 0.5715], ["C", 0.8303, 0.4968, 0.5722], ["C", 0.9984, 0.8292, 0.573], ["C", 0.0, 0.3325, 0.5728], ["Si", 0.1665, 0.666, 0.5317], ["Si", 0.3335, 0.0004, 0.5312], ["Si", 0.1664, 0.1666, 0.5319], ["Si", 0.3329, 0.4997, 0.5317], ["Si", 0.4997, 0.8327, 0.5312], ["Si", 0.4995, 0.3335, 0.5312], ["Si", 0.6673, 0.6666, 0.5315], ["Si", 0.8337, 0.0002, 0.5315], ["Si", 0.667, 0.1661, 0.5313], ["Si", 0.8328, 0.4999, 0.5317], ["Si", 0.9991, 0.832, 0.532], ["Si", 0.0001, 0.333, 0.5319], ["C", 0.1667, 0.5, 0.518], ["C", 0.3333, 0.8333, 0.518], ["C", 0.1667, 1.0, 0.518], ["C", 0.3333, 0.3333, 0.518], ["C", 0.5, 0.6667, 0.518], ["C", 0.5, 0.1667, 0.518], ["C", 0.6667, 0.5, 0.518], ["C", 0.8333, 0.8333, 0.518], ["C", 0.6667, 1.0, 0.518], ["C", 0.8333, 0.3333, 0.518], ["C", 0.0, 0.6667, 0.518], ["C", 0.0, 0.1667, 0.518], ["Si", 0.1667, 0.5, 0.4775], ["Si", 0.3333, 0.8333, 0.4775], ["Si", 0.1667, 1.0, 0.4775], ["Si", 0.3333, 0.3333, 0.4775], ["Si", 0.5, 0.6667, 0.4775], ["Si", 0.5, 0.1667, 0.4775], ["Si", 0.6667, 0.5, 0.4775], ["Si", 0.8333, 0.8333, 0.4775], ["Si", 0.6667, 1.0, 0.4775], ["Si", 0.8333, 0.3333, 0.4775], ["Si", 0.0, 0.6667, 0.4775], ["Si", 0.0, 0.1667, 0.4775], ["C", 0.1667, 0.6667, 0.4641], ["C", 0.3333, 0.0, 0.4641], ["C", 0.1667, 0.1667, 0.4641], ["C", 0.3333, 0.5, 0.4641], ["C", 0.5, 0.8333, 0.4641], ["C", 0.5, 0.3333, 0.4641], ["C", 0.6667, 0.6667, 0.4641], ["C", 0.8333, 0.0, 0.4641], ["C", 0.6667, 0.1667, 0.4641], ["C", 0.8333, 0.5, 0.4641], ["C", 0.0, 0.8333, 0.4641], ["C", 0.0, 0.3333, 0.4641], ["Si", 0.1667, 0.6667, 0.4238], ["Si", 0.3333, 0.0, 0.4238], ["Si", 0.1667, 0.1667, 0.4238], ["Si", 0.3333, 0.5, 0.4238], ["Si", 0.5, 0.8333, 0.4238], ["Si", 0.5, 0.3333, 0.4238], ["Si", 0.6667, 0.6667, 0.4238], ["Si", 0.8333, 0.0, 0.4238], ["Si", 0.6667, 0.1667, 0.4238], ["Si", 0.8333, 0.5, 0.4238], ["Si", 0.0, 0.8333, 0.4238], ["Si", 0.0, 0.3333, 0.4238], ["C", 1.0, 0.5, 0.4105], ["C", 0.1667, 0.8333, 0.4105], ["C", 0.0, 0.0, 0.4105], ["C", 0.1667, 0.3333, 0.4105], ["C", 0.3333, 0.6667, 0.4105], ["C", 0.3333, 0.1667, 0.4105], ["C", 0.5, 0.5, 0.4105], ["C", 0.6667, 0.8333, 0.4105], ["C", 0.5, 1.0, 0.4105], ["C", 0.6667, 0.3333, 0.4105], ["C", 0.8333, 0.6667, 0.4105], ["C", 0.8333, 0.1667, 0.4105], ["Si", 1.0, 0.5, 0.37], ["Si", 0.1667, 0.8333, 0.37], ["Si", 0.0, 0.0, 0.37], ["Si", 0.1667, 0.3333, 0.37], ["Si", 0.3333, 0.6667, 0.37], ["Si", 0.3333, 0.1667, 0.37], ["Si", 0.5, 0.5, 0.37], ["Si", 0.6667, 0.8333, 0.37], ["Si", 0.5, 1.0, 0.37], ["Si", 0.6667, 0.3333, 0.37], ["Si", 0.8333, 0.6667, 0.37], ["Si", 0.8333, 0.1667, 0.37], ["C", 0.1667, 0.6667, 0.3566], ["C", 0.3333, 0.0, 0.3566], ["C", 0.1667, 0.1667, 0.3566], ["C", 0.3333, 0.5, 0.3566], ["C", 0.5, 0.8333, 0.3566], ["C", 0.5, 0.3333, 0.3566], ["C", 0.6667, 0.6667, 0.3566], ["C", 0.8333, 0.0, 0.3566], ["C", 0.6667, 0.1667, 0.3566], ["C", 0.8333, 0.5, 0.3566], ["C", 0.0, 0.8333, 0.3566], ["C", 0.0, 0.3333, 0.3566], ["H", 0.1667, 0.6667, 0.3337], ["H", 0.3333, 0.0, 0.3337], ["H", 0.1667, 0.1667, 0.3337], ["H", 0.3333, 0.5, 0.3337], ["H", 0.5, 0.8333, 0.3337], ["H", 0.5, 0.3333, 0.3337], ["H", 0.6667, 0.6667, 0.3337], ["H", 0.8333, 0.0, 0.3337], ["H", 0.6667, 0.1667, 0.3337], ["H", 0.8333, 0.5, 0.3337], ["H", 0.0, 0.8333, 0.3337], ["H", 0.0, 0.3333, 0.3337], ["Si", 0.0045, 0.502, 0.9983], ["Si", 0.165, 0.8322, 0.9946], ["Si", 0.9959, 0.0093, 0.9965], ["Si", 0.1687, 0.3337, 0.0096], ["Si", 0.336, 0.6679, 0.998], ["Si", 0.3287, 0.164, 0.0004], ["Si", 0.4991, 0.492, 0.0005], ["Si", 0.6667, 0.8328, 0.0007], ["Si", 0.5018, 0.0018, 0.9964], ["Si", 0.6745, 0.339, 0.0007], ["Si", 0.8319, 0.6716, 0.999], ["Si", 0.8299, 0.1665, 0.0012], ["C", 0.1692, 0.6678, 0.0113], ["C", 0.3322, 0.9976, 0.0114], ["C", 0.165, 0.1655, 0.0145], ["C", 0.3357, 0.5023, 0.0134], ["C", 0.4995, 0.8342, 0.0122], ["C", 0.5006, 0.3292, 0.0137], ["C", 0.6638, 0.6642, 0.0134], ["C", 0.8311, 0.0005, 0.0137], ["C", 0.6655, 0.1678, 0.0134], ["C", 0.8398, 0.5065, 0.0129], ["C", 0.0007, 0.8393, 0.0106], ["C", 0.0006, 0.3343, 0.0136], ["Si", 0.1672, 0.668, 0.0525], ["Si", 0.3334, 0.9988, 0.0524], ["Si", 0.1659, 0.1648, 0.0548], ["Si", 0.3346, 0.5017, 0.0547], ["Si", 0.4993, 0.8342, 0.0529], ["Si", 0.5007, 0.3321, 0.0538], ["Si", 0.6666, 0.6661, 0.0536], ["Si", 0.8326, 0.9991, 0.0536], ["Si", 0.6649, 0.1655, 0.0535], ["Si", 0.8353, 0.5022, 0.0533], ["Si", 0.0003, 0.8347, 0.052], ["Si", 0.9993, 0.3336, 0.0548], ["C", 0.1667, 0.5, 0.0671], ["C", 0.3333, 0.8333, 0.0671], ["C", 0.1667, 1.0, 0.0671], ["C", 0.3333, 0.3333, 0.0671], ["C", 0.5, 0.6667, 0.0671], ["C", 0.5, 0.1667, 0.0671], ["C", 0.6667, 0.5, 0.0671], ["C", 0.8333, 0.8333, 0.0671], ["C", 0.6667, 1.0, 0.0671], ["C", 0.8333, 0.3333, 0.0671], ["C", 0.0, 0.6667, 0.0671], ["C", 0.0, 0.1667, 0.0671], ["Si", 0.1667, 0.5, 0.1075], ["Si", 0.3333, 0.8333, 0.1075], ["Si", 0.1667, 1.0, 0.1075], ["Si", 0.3333, 0.3333, 0.1075], ["Si", 0.5, 0.6667, 0.1075], ["Si", 0.5, 0.1667, 0.1075], ["Si", 0.6667, 0.5, 0.1075], ["Si", 0.8333, 0.8333, 0.1075], ["Si", 0.6667, 1.0, 0.1075], ["Si", 0.8333, 0.3333, 0.1075], ["Si", 0.0, 0.6667, 0.1075], ["Si", 0.0, 0.1667, 0.1075], ["C", 0.1667, 0.6667, 0.121], ["C", 0.3333, 0.0, 0.121], ["C", 0.1667, 0.1667, 0.121], ["C", 0.3333, 0.5, 0.121], ["C", 0.5, 0.8333, 0.121], ["C", 0.5, 0.3333, 0.121], ["C", 0.6667, 0.6667, 0.121], ["C", 0.8333, 0.0, 0.121], ["C", 0.6667, 0.1667, 0.121], ["C", 0.8333, 0.5, 0.121], ["C", 0.0, 0.8333, 0.121], ["C", 0.0, 0.3333, 0.121], ["Si", 0.1667, 0.6667, 0.1613], ["Si", 0.3333, 0.0, 0.1613], ["Si", 0.1667, 0.1667, 0.1613], ["Si", 0.3333, 0.5, 0.1613], ["Si", 0.5, 0.8333, 0.1613], ["Si", 0.5, 0.3333, 0.1613], ["Si", 0.6667, 0.6667, 0.1613], ["Si", 0.8333, 0.0, 0.1613], ["Si", 0.6667, 0.1667, 0.1613], ["Si", 0.8333, 0.5, 0.1613], ["Si", 0.0, 0.8333, 0.1613], ["Si", 0.0, 0.3333, 0.1613], ["C", 1.0, 0.5, 0.1746], ["C", 0.1667, 0.8333, 0.1746], ["C", 0.0, 0.0, 0.1746], ["C", 0.1667, 0.3333, 0.1746], ["C", 0.3333, 0.6667, 0.1746], ["C", 0.3333, 0.1667, 0.1746], ["C", 0.5, 0.5, 0.1746], ["C", 0.6667, 0.8333, 0.1746], ["C", 0.5, 1.0, 0.1746], ["C", 0.6667, 0.3333, 0.1746], ["C", 0.8333, 0.6667, 0.1746], ["C", 0.8333, 0.1667, 0.1746], ["Si", 1.0, 0.5, 0.215], ["Si", 0.1667, 0.8333, 0.215], ["Si", 0.0, 0.0, 0.215], ["Si", 0.1667, 0.3333, 0.215], ["Si", 0.3333, 0.6667, 0.215], ["Si", 0.3333, 0.1667, 0.215], ["Si", 0.5, 0.5, 0.215], ["Si", 0.6667, 0.8333, 0.215], ["Si", 0.5, 1.0, 0.215], ["Si", 0.6667, 0.3333, 0.215], ["Si", 0.8333, 0.6667, 0.215], ["Si", 0.8333, 0.1667, 0.215], ["C", 0.1667, 0.6667, 0.2285], ["C", 0.3333, 0.0, 0.2285], ["C", 0.1667, 0.1667, 0.2285], ["C", 0.3333, 0.5, 0.2285], ["C", 0.5, 0.8333, 0.2285], ["C", 0.5, 0.3333, 0.2285], ["C", 0.6667, 0.6667, 0.2285], ["C", 0.8333, 0.0, 0.2285], ["C", 0.6667, 0.1667, 0.2285], ["C", 0.8333, 0.5, 0.2285], ["C", 0.0, 0.8333, 0.2285], ["C", 0.0, 0.3333, 0.2285], ["H", 0.1667, 0.6667, 0.2513], ["H", 0.3333, 0.0, 0.2513], ["H", 0.1667, 0.1667, 0.2513], ["H", 0.3333, 0.5, 0.2513], ["H", 0.5, 0.8333, 0.2513], ["H", 0.5, 0.3333, 0.2513], ["H", 0.6667, 0.6667, 0.2513], ["H", 0.8333, 0.0, 0.2513], ["H", 0.6667, 0.1667, 0.2513], ["H", 0.8333, 0.5, 0.2513], ["H", 0.0, 0.8333, 0.2513], ["H", 0.0, 0.3333, 0.2513], ["Y", 0.1724, 0.541, 0.649], ["O", 0.1388, 0.6959, 0.6757], ["O", 0.6453, 0.3108, 0.6188], ["O", 0.1847, 0.8432, 0.6195], ["Y", 0.7071, 0.0075, 0.9376], ["N", 0.8844, 0.7253, 0.8256], ["O", 0.5036, 0.5094, 0.6197], ["Y", 0.3138, 0.7851, 0.7718], ["O", 0.6904, 0.3546, 0.966], ["O", 0.989, 0.4971, 0.6207], ["O", 0.9534, 0.3379, 0.6741], ["O", 0.3556, 0.0889, 0.9062], ["Y", 0.7024, 0.4989, 0.8344], ["O", 0.7804, 0.8175, 0.7611], ["La", 0.792, 0.0941, 0.7857], ["N", 0.5398, 0.0569, 0.7865], ["La", 0.0048, 0.8862, 0.7887], ["O", 0.2413, 0.1434, 0.6747], ["O", 0.2556, 0.9251, 0.8301], ["O", 0.2379, 0.6948, 0.8875], ["La", 0.1073, 0.9726, 0.9288], ["O", 0.2717, 0.3559, 0.8487], ["O", 0.2822, 0.9555, 0.717], ["Y", 0.6028, 0.6874, 0.7919], ["O", 0.7451, 0.1208, 0.8464], ["O", 0.6983, 0.4613, 0.7881], ["Y", 0.3841, 0.3017, 0.8881], ["N", 0.2045, 0.5519, 0.7473], ["O", 0.6661, 0.8347, 0.6194], ["La", 0.0675, 0.727, 0.8594], ["O", 0.67, 0.831, 0.9657], ["La", 0.0212, 0.1699, 0.6524], ["O", 0.4787, 0.5284, 0.7562], ["Y", 0.9345, 0.5141, 0.7773], ["O", 0.5759, 0.4772, 0.6799], ["N", 0.892, 0.7495, 0.7019], ["La", 0.3518, 0.0127, 0.653], ["O", 0.5093, 0.2462, 0.7333], ["La", 0.0573, 0.2828, 0.9416], ["O", 0.4675, 0.8395, 0.7387], ["Y", 0.8297, 0.9193, 0.7179], ["O", 0.8838, 0.4835, 0.7324], ["Y", 0.6529, 0.6748, 0.6505], ["Y", 0.2649, 0.1437, 0.7196], ["La", 0.0029, 0.3345, 0.7202], ["O", 0.9837, 0.3402, 0.7909], ["O", 0.5885, 0.6179, 0.8408], ["Y", 0.2611, 0.1371, 0.8298], ["O", 0.3504, 0.6589, 0.9625], ["O", 0.0064, 0.4845, 0.9633], ["La", 0.0195, 0.2335, 0.8608], ["O", 0.8631, 0.4675, 0.8598], ["O", 0.8296, 0.1575, 0.6216], ["Y", 0.0809, 0.7287, 0.7182], ["O", 0.8352, 0.1829, 0.9669], ["O", 0.6161, 0.3765, 0.9089], ["N", 0.0856, 0.7446, 0.7695], ["O", 0.6776, 0.8881, 0.8136], ["La", 0.4139, 0.6322, 0.715], ["La", 0.0053, 0.805, 0.6507], ["La", 0.789, 0.4036, 0.6529], ["O", 0.2671, 0.4511, 0.6823], ["Y", 0.5327, 0.6413, 0.9383], ["O", 0.1442, 0.2041, 0.902], ["O", 0.411, 0.5038, 0.9028], ["O", 0.5517, 0.8247, 0.9089], ["O", 0.4982, 0.9928, 0.6192], ["La", 0.3864, 0.6139, 0.8647], ["O", 0.4825, 0.4706, 0.9663], ["La", 0.6908, 0.5332, 0.7241], ["La", 0.5016, 0.9628, 0.8301], ["N", 0.0197, 0.0557, 0.8343], ["O", 0.3412, 0.1733, 0.6204], ["La", 0.811, 0.8544, 0.8547], ["N", 0.1631, 0.8218, 0.958], ["Y", 0.3314, 0.8112, 0.9316], ["O", 0.5775, 0.1095, 0.6766], ["O", 0.3404, 0.6715, 0.6206], ["La", 0.7008, 0.2518, 0.8791], ["La", 0.2402, 0.4267, 0.7834], ["O", 0.3718, 0.6677, 0.8057], ["O", 0.9963, 0.9915, 0.6212], ["Y", 0.3695, 0.3524, 0.6508], ["Y", 0.4953, 0.2026, 0.9434], ["O", 0.9459, 0.7846, 0.8925], ["N", 0.513, 0.007, 0.959], ["O", 0.5022, 0.2627, 0.8466], ["O", 0.816, 0.67, 0.9638], ["N", 0.0022, 0.0563, 0.9612], ["N", 0.8202, 0.6474, 0.6253], ["Y", 0.5096, 0.2469, 0.7783], ["Y", 0.6531, 0.9891, 0.6484], ["O", 0.8609, 0.2045, 0.9075], ["O", 0.7784, 0.1176, 0.736], ["O", 0.0504, 0.127, 0.7248], ["O", 0.3087, 0.1631, 0.9659], ["Y", 0.5526, 0.0569, 0.7222], ["La", 0.8608, 0.5418, 0.9346], ["N", 0.6519, 0.8387, 0.6843], ["O", 0.2822, 0.189, 0.785], ["N", 0.1738, 0.3386, 0.6241]]}, "definitions": "The barrier for holes is the channel's valence edge less the insulator's, and that for electrons is the insulator's conduction edge less the channel's. By our own rule, the glass's valence edge passes over one filled level for every 20 anions, which in oxides usually puts it 0.2 to 0.7 eV under the highest, and with nitrogen can put it further. Its conduction edge passes over up to as many empty levels that are spread over fewer than ten atoms.", "run_times": ["r²SCAN and HSE06 on the channel's crystal (8 atoms): 8 s on 16 vCPUs (Intel Xeon).", "melt, quench and vibrations of the glass with PET-MAD, 6 runs (95 atoms): 1,228 to 1,261 s each on 4 vCPUs (AMD EPYC).", "r²SCAN relaxation of the glass in the DFT code, 6 runs (95 atoms): 163 to 711 s each on 16 vCPUs (AMD EPYC, Intel Xeon).", "levels of the glass in the DFT code, once with HSE06 and twice with dielectric-dependent PBE0, 6 runs (95 atoms): 277 to 1,342 s each on 16 vCPUs (AMD EPYC, Intel Xeon).", "melt and quench of the insulator on the channel with PET-MAD, 10 runs (269 atoms): 788 to 1,867 s each on 16 vCPUs (AMD EPYC, Intel Xeon).", "r²SCAN relaxation of the stack in the DFT code, 10 runs (365 atoms): 252 to 620 s each on 16 vCPUs (AMD EPYC, Intel Xeon)."]}